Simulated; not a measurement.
{"formula": "Ti0.75Lu0.25B2", "space_group": "P6/mmm", "property": "random alloy", "of": {"alloy": "Ti1-xLuxB2", "x": 0.25}, "method": {"name": "r²SCAN on a special quasirandom cell of 60 atoms, at 0 K and without the entropy of mixing", "program": "The DFT code, and icet 4.0 for the arrangement", "known_error": "We have no test on such alloys, and in our tests on eight alloys of two metals, the mixing energy missed the measured or fitted one by 17 meV per atom on average, and by 48 in Cu–Au."}, "notes": ["Neither end member was found to have moments, and the cell was calculated without spin.", "The distances are means over each shared site's 12 nearest atoms.", "The formation energy is relative to hcp Lu (ferromagnetic in r²SCAN, unlike the real metal; the moments lower that metal by about 25 meV per Lu atom), ω-Ti (lower in r²SCAN than its usual form) and α-rhombohedral B."], "values": {"mixing_energy_meV_per_atom": 42.2, "interaction_parameter_eV_per_shared_site": 0.675, "formation_energy_eV_per_atom": -0.987, "density_g_per_cm3": 6.14, "volume_Å3_per_atom": 9.13, "volume_above_vegards_law_percent": 0.1, "mean_nearest_neighbour_distances_Å": {"Ti–B": 2.43, "Lu–B": 2.47}}, "structure": {"cell": {"a": 3.073, "c": 3.35}, "sites": [[{"Ti": 0.75, "Lu": 0.25}, "1a", 0, 0, 0], ["B", "2d", "1/3", "2/3", 0.5]], "relaxed_in": "r²SCAN", "starting_structure": "one between the relaxed TiB2 and LuB2, both begun in the structure of TiB2, which is a measured one from the Crystallography Open Database"}, "ground_state": {"method": "r²SCAN", "program": "dft", "energy_above_hull_meV_per_atom": 42}, "notes_on_the_results": {"notes": ["The mixing energy takes the end members on the cell's own k-points, and would be 42.3 meV per atom with them on their usual meshes. In our tests on small cells of metals, the k-points left errors of up to 4 meV per atom in the mixing energy.", "The structure is the supercell's average, in TiB2's symmetry, and the atoms lie up to 0.10 Å from its sites. A learned potential took the relaxation's first steps, and DFT finished it."]}, "run_times": {"this_property": ["r²SCAN single point, 5 runs (3 atoms): from 3 s (448 k-points, spin-polarised) to 16 s (3,600 k-points) on 4 vCPUs, summing to 30 s.", "r²SCAN relaxation, 2 runs (3 atoms): 4 s (12×12×12 k-mesh, 6 steps) and 20 s (10,164 k-points, 7 steps) on 4 vCPUs.", "r²SCAN single point with band energies (3 atoms, 2,028 k-points, bands at 580 k-points): 4 s on 4 vCPUs (Intel Xeon 6975P-C).", "The learned potential PET-MAD, first guess at the structure, which DFT may not use (3 atoms): 11 s on 4 vCPUs (AMD EPYC).", "r²SCAN single point, 4 runs (3 atoms): from 5 s (294 k-points, spin-polarised) to 8 s (1,210 k-points, spin-polarised, light settings) on 4 vCPUs (Intel Xeon), summing to 26 s.", "r²SCAN single point, 2 runs: 16 s (3 atoms, 3,600 k-points) and 2.6 min (60 atoms, 180 k-points) on 16 vCPUs (Intel Xeon).", "r²SCAN relaxation (3 atoms, 1,440 k-points, 5 steps): 9 s on 4 vCPUs (Intel Xeon).", "r²SCAN relaxation, 2 runs (4 steps): 11 s (3 atoms, 7,938 k-points) and 87 s (60 atoms, 80 k-points) on 16 vCPUs (Intel Xeon).", "r²SCAN single point with band energies (3 atoms, 1,584 k-points, bands at 448 k-points): 9 s on 4 vCPUs (Intel Xeon).", "The learned potential PET-MAD, relaxations of the shaken end members, with the choice of their supercell (60 atoms): 31 s on 4 vCPUs (AMD EPYC).", "icet and the learned potential PET-MAD, search for a special quasirandom structure, and its relaxation to start DFT from (60 atoms): 20 s on 4 vCPUs (AMD EPYC).", "Together these used 83 vCPU-minutes.", "Its runs, timed or not, include those on its pure end members."]}}